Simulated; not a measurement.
{"formula": "BaRuO4F", "space_group": "P-1", "property": "surface energy and band edges", "of": {"face": "(0 0 1)", "termination": "2 O, with Ru at 0.97 Å beneath it as cut"}, "method": {"name": "r²SCAN on a slab, with HSE06 for the band edges that are marked so", "program": "dft", "known_error": "Magnets with a gap are untested, and on ten faces of other crystals ionisation energies were on average 0.8 eV too low in r²SCAN and 0.4 eV off in HSE06, and up to 1.7 and 1.1 too low."}, "notes": ["The slab was started in the crystal's magnetic order, and no other was tried at the face.", "The band edges given are the crystal's own.", "The surface stress is rough: in our test on one face of a metal, it went from 0.8 to 1.9 N/m with the mesh and the thickness.", "The moments are sizes, for each element's outermost atoms, however deep those lie. Each is within a sphere whose radius is about 0.4 of its atom's shortest bond, so a change in that bond at the face changes the value by that alone.", "The cut breaks 11.7 Ba–O (2.89 Å) bonds per nm², for the two new faces together.", "The slab's atoms weren't shaken in DFT, so any distortion that orders the orbitals at the face may have been missed. In our tests with a U on six faces whose ions have a choice of orbitals, shaking lowered two surface energies, by 12 and 23%.", "The slab is bare and stoichiometric. A learned potential (PET-OMat) chose its cut and starting positions, from which r²SCAN relaxed it, with its middle held. A reconstruction may have been missed.", "The remaining notes are on the crystal's structure and ground state.", "r²SCAN can choose the wrong magnetic order, or give one to a crystal that really has none."], "caution": "Some of these results are doubtful; see the notes after them.", "structure": {"cell": {"a": 4.775, "b": 7.146, "c": 7.77, "alpha": 67.47, "beta": 72.45, "gamma": 89.09}, "sites": [["Ba", "2i", 0.139, 0.3549, 0.2461], ["Ru", "2i", 0.3763, 0.1466, 0.7379], ["O", "2i", 0.1098, 0.944, 0.8408], ["O", "2i", 0.2248, 0.3514, 0.6], ["O", "2i", 0.3171, 0.9177, 0.4096], ["O", "2i", 0.4975, 0.7783, 0.1119], ["F", "2i", 0.3026, 0.5779, 0.8749]], "relaxed_in": "r²SCAN", "starting_structure": "a calculated one from the Alexandria database", "slab": {"atoms": 56, "thickness_A": 27.2, "surface_cell": {"a": 4.78, "b": 7.15, "gamma": 90.9}}}, "values": {"surface_energy_J_per_m2": 0.26, "ionisation_energy_eV": 5.26, "electron_affinity_eV": 4.95, "ionisation_energy_hse06_eV": 6.6, "electron_affinity_hse06_eV": 4.94, "work_function_eV": 5.05, "gap_at_face_eV": 0.0, "tensile_surface_stress_averaged_over_directions_N_per_m": 0.3, "outer_atoms_move_out_from_slab_middle_A": {"O": 0.13}, "moment_within_spheres_of_topmost_atoms_μB": {"Ru": 0.33}, "their_moment_within_spheres_in_the_crystal_μB": {"Ru": 0.36}}, "ground_state": {"method": "r²SCAN", "program": "dft", "energy_above_hull_meV_per_atom": 71, "magnetic_order": "antiferromagnetic", "kind_of_order_is_decided_in_this_method": false}, "notes_on_the_results": {"notes": ["The slab has next to no gap. That may be because its faces have states of their own, but also because its d or f electrons have filled other orbitals than in the crystal, so all its values are doubtful.", "HSE06 was run on a mesh that is coarse for a slab with no gap, so its band edges are less sure.", "Another cut of this face gives 0.31 J/m².", "The remaining notes are on the crystal's structure and ground state.", "The crystal's relaxation began in space group C2/m with 14 atoms in the primitive cell, and didn't keep that symmetry.", "The magnetic order is undecided, since the lowest states are too close to rank with confidence.", "The pattern of the opposed spins is in doubt, since the order that was lowest in rougher runs seems to lack a change of structure by which the ground state gained. The gap depends on the order: in r²SCAN and on the same k-points, another state, with a net moment of 1.0 μB per formula unit, has a gap that is 0.06 eV narrower.", "Without a U, the gap in r²SCAN of a compound with moments on an open d shell can be several times too narrow.", "The ground state leaves out spin–orbit coupling, which is strong on Ru, and can change or remove the moments, and with them the order and any gap."]}, "run_times": {"this_property": ["The learned potential PET-OMat, first guess at the structure, which DFT may not use (28 atoms): 16 s on 4 vCPUs (Intel Xeon).", "The learned potential PET-OMat, screening and relaxations of candidate slabs, 4 runs: from 82 s (at most 96 atoms, 1 face) to 13 min (at most 96 atoms, 12 faces) on 16 vCPUs, summing to 22 min.", "r²SCAN relaxation in a fixed cell, 11 runs (spin-polarised, cell with vacuum): from 52 s (28 atoms, 20 k-points, 8 steps) to 14 min (84 atoms, 24 k-points, 5 steps) on 16 vCPUs, summing to 49 min.", "r²SCAN single point, 16 runs (spin-polarised): from 21 s (28 atoms, 12 k-points, cell with vacuum) to 11 min (84 atoms, 48 k-points, cell with vacuum) on 16 vCPUs, summing to 58 min.", "r²SCAN single point with band energies, 5 runs (spin-polarised): from 11 s (14 atoms, 96 k-points, bands at 1 k-point) to 18 min (84 atoms, 48 k-points, bands at 22 k-points, cell with vacuum) on 16 vCPUs, summing to 49 min.", "r²SCAN single point with band energies (14 atoms, 45 k-points, bands at 1 k-point, spin-polarised): 24 s on 4 vCPUs (AMD EPYC).", "HSE06 single point with band energies (14 atoms, 45 k-points, bands at 4 k-points, spin-polarised): 44 s on 16 vCPUs (AMD EPYC).", "HSE06 single point, 4 runs (spin-polarised, cell with vacuum): from 3.5 min (28 atoms, 12 k-points) to 17 min (56 atoms, 10 k-points) on 16 vCPUs, summing to 31 min.", "Together these used 56 vCPU-hours.", "These runs were for 4 cuts of its faces together."]}}